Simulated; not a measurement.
{"step": "Al(CH3)2* + TiI4* → Al(CH3)2I* + TiI3*", "face": "γ-TiAl(110)", "about": "Part of a network of reactions for the thermal atomic layer deposition of TiAl on itself. The slab was cut from the crystal at rev-vdW-DF2's lattice (a = 2.808, c = 4.064 Å), and is 8.4 Å thick, with its lowest 57% of atoms held and Al outermost. Its indices are those of the usual four-atom cell, whose a is √2 times that one. In rev-vdW-DF2 it had the lowest surface energy, by only 1 to 3%, of 8 endings of 5 low-index faces that aren't polar, each in its smallest cell, at chemical potentials midway between those of the film's equilibria with its two neighbouring solids. In rev-vdW-DF2's tests of this slab with Cl, CO and an adatom, a finer k-mesh than the energies' moved an energy of adsorption by up to 0.02 eV (1.3%), a wider cell (where the site was the same) by 0.02 eV (1.4%), and more held layers by 0.09 eV (6.0%), where the percentages are of those energies' mean size. The film is taken to be this form of the crystal, though it may grow in another, or be amorphous. The clean slab has no moment in rev-vdW-DF2, but r²SCAN+rVV10 has a magnetic state that is 5 meV an atom lower, which isn't used.", "method": "Plane-wave PAW DFT in our DFT code. rev-vdW-DF2 made the structures and vibrations, from starts that learned potentials proposed, and r²SCAN+rVV10, optB88-vdW and RPBE are single points on those structures. optB88-vdW is close kin to rev-vdW-DF2, so their agreement shows little, and RPBE has no dispersion, so it binds large fragments too weakly. A star marks what is adsorbed. Each fragment is alone in its cell on a clean face, where a film that grows is crowded and rough. Energies are electronic, with no zero-point energy unless they say so. The slab is Al48Ti36, with its lowest 48 atoms held, in a cell of 1.37 nm² by 25 Å, with a dipole correction. Its k-mesh is 2×2 shifted for structures and 3×3 for energies, which are extrapolated from a Gaussian smearing of 0.2 eV. Each energy had a search for lower electronic states. rev-vdW-DF2's also tested for a magnet, and the other methods have spin only where it found one. Wavenumbers are with the slab held still, so by the reduced mass the stretch of a bond to one of its atoms is too low, by up to about half where that atom is much the lighter. Reactants and products are each at their lowest found, and apart, from runs that aren't among those timed here. For a metal complex that any cycle doses, a whole silane, H2, O2, O3 and N2O, that is only among the forms in which it lands from the gas. Atoms count as bonded within 1.22 times the sum of their covalent radii plus 0.1 Å, and hollows of different stacking aren't told apart.", "search": "The learned potential PET-MAD began 18 scans and 40 guesses with the bonds half made, and refined the lowest, which it also tried at 24 other places. Another learned potential climbed from 32 copies of the lowest tops. DFT tried 2 of the lowest paths, and a lower one may exist. Moves between sites and conformers are taken to be faster than the step. One calculator jumped between all these structures, which is the likely cause of any warning on its trajectory's energy.", "known_errors": ["Against 15 barriers of small molecules on Ru, Rh, Ir and NiAl, derived from measurements (three are those of functionals that match molecular beams, one of them RPBE), the mean absolute error was 0.41 eV (46% of the mean size) in rev-vdW-DF2, 0.50 (55%) in r²SCAN+rVV10, 0.35 (39%) in optB88-vdW and 0.16 (18%) in RPBE. On average rev-vdW-DF2 put the 7 from the gas 0.56 eV (77%) too low, the 5 splittings on the surface 0.29 eV (31%) too low and the 3 recombinations 0.28 eV (22%) too high. In rev-vdW-DF2, 29 differences between them of over 0.2 eV (0.87 on average) were 58% off, and 86% had the right sign. So rev-vdW-DF2 missed our pass mark (0.2 eV and 25%, with differences under 50% off and 85% right in sign). RPBE met it. Trends between faces are barely tested. No measured case had a halogen, a precursor or a large ligand, or was on Mo or a silicide.", "In all 26 whole reactions that were checked against tabulated enthalpies (of metal halides, carbonyls and RuO₄), all four methods put the way from the gaseous precursor to the film too far uphill, by a mean 1.6 to 1.9 eV a molecule (47% to 57% of the mean size). Their spread doesn't show this error, and how it's shared among the steps is unknown.", "A random 162 steps were searched again on PET-MAD alone, about three times as hard and from another seed. In rev-vdW-DF2 its top was over 0.1 eV lower (about 14% of a typical barrier) in 24, and that much higher in 11. Only 10 of the lower ones were converged saddles that lead to the products, and those were at most 0.5 eV lower.", "As a test of the program alone, VASP made r²SCAN+rVV10 single points on the same structures for 1099 steps of smaller fragments without spin. Its barriers differed from our DFT code's by a mean 0.004 eV (0.6% of their mean size), and by at most 0.03."], "outcome": "On the lowest proposed path DFT found no saddle, and its products relaxed straight back to the reactants. The path may rise further, so the barrier is a lower bound for it. The top is no stationary point: DFT relaxed it with its reacting coordinates held where PET-MAD's path was highest, and with springs on any other bond within the adsorbate that was about to part.", "top_above_the_reactants_eV": {"r²SCAN+rVV10": -1.93, "optB88-vdW": -1.56, "RPBE": -1.04}, "rates": {"about": "By transition-state theory, at kT/h over the highest in free energy of the top and the two sides, with no tunnelling, diffusion or count of equivalent paths. Where two fragments meet, a constant is per site, and is to be multiplied by both coverages. The adsorbate's atoms vibrate harmonically on a rigid slab, with imaginary modes and those under 50 cm⁻¹ raised to that, which understates the entropy of what is loosely bound.", "°C": [200, 300, 400], "forward": "In every method its free energy only falls, so it's at the theory's ceiling of kT/h, about 1e13 per s."}, "in_rev-vdW-DF2": {"apart": {"Al(CH3)2*": "Al to 4 Al and 1 Ti", "TiI4*": "I to 1 Al (×3)", "TiI3*": "Ti to 4 Al and 1 Ti; I to 1 Al (×3)"}, "along_the_path": {"before": {"eV_against_the_top_on_the_structures_mesh": -0.1, "parting_Ti10–I12_Å": 2.89, "forming_Al1–I12_Å": 4.41, "bonded": "Al to 3 Al and 1 Ti; C to 1 Al; Ti to 4 Al and 1 Ti; I to 1 Al (×4)"}, "top": {"eV_against_the_top_on_the_structures_mesh": 0.0, "parting_Ti10–I12_Å": 3.63, "forming_Al1–I12_Å": 3.57, "bonded": "Al to 4 Al and 1 Ti; C to 1 Al; Ti to 4 Al and 1 Ti; I to 1 Al (×3); I to 2 Al"}}, "at_the_top": {"bonds_to_the_slab_Å": {"Al1–Al(s)": [2.61, 2.91, 2.91, 3.16], "Al1–Ti(s)": [2.66], "C2–Al(s)": [2.13], "Ti10–Ti(s)": [2.72], "Ti10–Al(s)": [2.9, 2.94, 2.96, 3.01], "I11–Al(s)": [2.77], "I12–Al(s)": [2.81, 2.91], "I13–Al(s)": [2.78], "I14–Al(s)": [2.8]}, "own_bonds_Å": {"Al1–C2": 2.33, "Al1–C6": 1.98, "Ti10–I11": 2.86, "Ti10–I13": 2.81, "Ti10–I14": 2.79}, "bader_charge_e": -2.04, "bader_charges_e": {"Al1": 0.98, "C2": -0.88, "C6": -0.71, "Ti10": 1.04, "I11": -0.61, "I12": -0.65, "I13": -0.63, "I14": -0.62}, "work_function_eV": {"clean": 4.29, "with_it": 4.53}, "d_band_centre_of_the_bonded_atoms_when_clean_eV": 1.13, "moment_of_the_cell_μB": 0.33, "largest_move_of_a_slab_atom_Å": 0.29, "wavenumbers_cm-1": "13i 19 31 39 56 62 66 76 79 83 88 91 96 103 122 123 144 155 165 186 207 226 237 245 386 528 610 634 647 670 1172 1185 1382 1385 1394 1399 2887 2921 2947 2989 2992 3009", "structure_Å": "Al1 0.00 0.00 1.37; C2 1.83 -1.08 2.32; H3 2.77 -1.67 2.33; H4 1.11 -1.72 2.88; H5 2.05 -0.18 2.92; C6 -0.66 0.72 3.09; H7 -0.20 1.71 3.26; H8 -0.42 0.07 3.94; H9 -1.75 0.86 3.07; Ti10 -4.33 -5.38 1.54; I11 -5.96 -7.43 2.70; I12 -2.13 -2.64 2.48; I13 -2.19 -6.63 2.87; I14 -6.01 -3.57 2.83; Ti(s) -0.17 0.26 -1.27; Al(s) 2.04 -1.14 0.20; Al(s) -2.32 -1.10 0.01; Al(s) 1.88 1.68 -0.07; Al(s) -2.29 1.67 -0.04; Ti(s) -4.30 -5.34 -1.18; Al(s) -2.16 -3.97 0.00; Al(s) -6.43 -3.94 0.08; Al(s) -6.40 -6.75 0.06; Al(s) -2.12 -6.72 0.10"}}, "notes": ["Al(CH3)2I* has no energy, as it relaxed to Al(CH3)* + CH3* + I*.", "TiI4* is taken as it lands from the gas, with no full bond from its Ti to the slab. A form with one may be much lower, and may be the one in which it lands on another face.", "In rev-vdW-DF2, r²SCAN+rVV10, optB88-vdW, RPBE the top lies below the reactants or the products, so the barrier is only the rise to the higher of those."], "doubts": ["Some of these results are doubtful; see the notes after them."], "notes_on_the_results": {"doubts": ["TiI4* has a moment, but r²SCAN+rVV10 would make the whole slab a magnet. So that method ran without spin, and its energy includes rev-vdW-DF2's change with spin, of -0.06 eV.", "TiI4* has a moment in RPBE that differs from rev-vdW-DF2's by over 2 μB, so that energy may include the slab's own magnetism.", "The top has a moment, but r²SCAN+rVV10 would make the whole slab a magnet. So that method ran without spin, and its energy includes rev-vdW-DF2's change with spin, of -0.01 eV.", "The top has a moment in RPBE that differs from rev-vdW-DF2's by over 2 μB, so that energy may include the slab's own magnetism.", "The minimum just before the top, with the reactants side by side, lies 1.80 eV below them apart, so the barrier from there is that much higher."]}, "run_times": ["a search for a fragment's poses with the learned potential PET-MAD (93 atoms): 303 s on 16 vCPUs (AMD EPYC).", "a search for a step's saddles with the learned potential PET-MAD (98 atoms): 3,162 s on 16 vCPUs (Intel Xeon).", "rev-vdW-DF2 search for a saddle and its ends in our DFT code, with the learned potential PET-MAD choosing the steps, 2 runs (98 atoms): 219 to 1,677 s each on 16 vCPUs (AMD EPYC).", "rev-vdW-DF2 relaxation of a slab in our DFT code (84 atoms): 24 s on 16 vCPUs (AMD EPYC).", "rev-vdW-DF2 single point on a slab in our DFT code, with a search for lower electronic states, 4 runs (84 to 98 atoms): 22 to 347 s each on 16 vCPUs (AMD EPYC, Intel Xeon).", "r²SCAN+rVV10 single point on a slab in our DFT code, with a search for lower electronic states, 2 runs (84 to 98 atoms): 85 to 245 s each on 16 vCPUs (AMD EPYC, Intel Xeon).", "optB88-vdW single point on a slab in our DFT code, with a search for lower electronic states, 2 runs (84 to 98 atoms): 35 to 413 s each on 16 vCPUs (AMD EPYC).", "RPBE single point on a slab in our DFT code, with a search for lower electronic states, 2 runs (84 to 98 atoms): 26 to 1,050 s each on 16 vCPUs (AMD EPYC, Intel Xeon).", "searches for saddles and their ends with a learned potential, and not DFT (98 atoms): 38 s on one shared H100.", "rev-vdW-DF2 force constants of an adsorbate by finite differences in our DFT code, 3 runs (98 atoms): 654 to 1,741 s each on 16 vCPUs (AMD EPYC, Intel Xeon)."]}